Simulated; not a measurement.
{"formula": "BiCuPtS3", "space_group": "P2_12_12_1", "property": "dielectric response", "method": {"name": "r²SCAN perturbation theory, at 0 K", "program": "dft", "known_error": "In our tests of r²SCAN on salts of Pb or Bi, without spin–orbit coupling, the static permittivity was typically 17% from the measured one and up to 68% (12 crystals), and the electronic permittivity was typically 26% too low where it was over 10 (6 crystals)."}, "notes": ["Our six compounds of Cu had electronic permittivities 15 to 38% too high.", "The indices and the reflectance, at normal incidence, hold well below the gap and above the vibrations, and the polarisability is by Clausius and Mossotti's relation. A single permittivity is a mean over directions, and the single index and the reflectance follow from the mean electronic permittivity. The principal indices are listed lowest first, and the birefringence is their spread.", "Tensors have x along a and y in the plane of a and b, and a Born tensor is that of the atom at its site's listed position, with a row for each direction of the field. An element's sites are numbered in the structure's order.", "The listed frequencies are harmonic, at Γ and transverse, with each degenerate set given once. Stability away from Γ wasn't calculated.", "The static permittivity is for a cell that keeps its shape, so it leaves out any part from a piezoelectric strain.", "The remaining notes are on the crystal's structure and ground state.", "The ground state's band edges weren't searched for again with spin–orbit coupling, so its gap with that may be too wide. The ground state's two gaps alone don't show whether spin–orbit coupling has inverted the bands.", "r²SCAN puts Cu's and Ag's filled d levels too high, so such a compound's gap is typically 0.6 to 1.1 eV too narrow, and can close.", "With spin–orbit coupling a gap in r²SCAN is usually too narrow, unless the bands are inverted, so it needn't be nearer the real one than the gap without."], "caution": "Some of these results are doubtful; see the notes after them.", "structure": {"cell": {"a": 4.951, "b": 7.755, "c": 12.642}, "sites": [["Bi", "4a", 0.0901, 0.1191, 0.1307], ["Cu", "4a", 0.0226, 0.119, 0.4389], ["Pt", "4a", 0.0049, 0.6324, 0.7496], ["S", "4a", 0.2342, 0.6357, 0.9127], ["S", "4a", 0.2392, 0.1266, 0.9109], ["S", "4a", 0.2379, 0.3809, 0.704]], "relaxed_in": "r²SCAN", "starting_structure": "a calculated one from the Materials Project"}, "values": {"static_permittivity": 27.7, "electronic_permittivity": 17.2, "ionic_permittivity": 10.5, "refractive_index": 4.15, "principal_refractive_indices": [3.973, 4.226, 4.248], "birefringence": 0.275, "reflectance_below_the_gap": 0.374, "electronic_polarisability_Å3_per_formula_unit": 24.4, "static_permittivity_tensor": [[26.9, 0, 0], [0, 26.2, 0], [0, 0, 30.1]], "electronic_permittivity_tensor": [[15.8, 0, 0], [0, 18.0, 0], [0, 0, 17.9]], "born_charges_e": [{"site": "Bi", "mean": 4.5, "tensor": [[5.12, -0.22, -0.77], [-0.07, 3.82, -0.37], [-0.28, -0.37, 4.54]]}, {"site": "Cu", "mean": 0.59, "tensor": [[0.73, 0.16, -0.51], [0.03, 0.63, 0.06], [0.12, -0.03, 0.43]]}, {"site": "Pt", "mean": -0.86, "tensor": [[-1.48, -1.42, 1.81], [-1.44, -0.98, 0.69], [2.4, 0.16, -0.13]]}, {"site": "S1", "mean": -1.28, "tensor": [[-1.8, 0.35, -0.37], [0.55, -1.03, -0.14], [-0.39, 0.1, -1.0]]}, {"site": "S2", "mean": -2.13, "tensor": [[-1.83, -0.39, -0.07], [-0.73, -1.41, 0.4], [0.04, 0.14, -3.15]]}, {"site": "S3", "mean": -0.82, "tensor": [[-0.74, 0.04, -0.71], [0.14, -1.03, 0.01], [-0.94, -0.06, -0.68]]}], "infrared_active_frequencies_cm-1": [46, 52, 55, 58, 65, 67, 69, 76, 81, 81, 87, 88, 103, 105, 113, 113, 119, 119, 121, 124, 142, 143, 153, 153, 225, 231, 233, 252, 254, 259, 267, 280, 280, 284, 288, 288, 303, 303, 303, 319, 320, 325, 326, 334, 335, 347, 352, 353, 354, 369, 370], "permittivity_that_each_adds": [0.48, 0.65, 0.3, 0.44, 2.16, 1.52, 1.95, 0.0, 0.02, 0.02, 0.11, 0.03, 0.29, 0.02, 0.29, 0.08, 0.06, 0.42, 0.05, 0.0, 0.05, 0.02, 0.02, 0.0, 0.02, 0.05, 0.35, 0.01, 0.0, 0.0, 0.23, 0.1, 0.28, 0.03, 0.02, 0.16, 0.01, 0.0, 0.1, 0.0, 0.0, 0.02, 0.0, 0.0, 0.06, 0.0, 0.02, 0.02, 0.01, 0.0, 0.01], "other_optical_frequencies_cm-1": [31, 58, 66, 71, 84, 86, 106, 117, 140, 235, 256, 271, 277, 296, 314, 328, 353, 355], "highest_polar_longitudinal_frequency_cm-1": 370}, "ground_state": {"method": "r²SCAN", "program": "dft", "energy_above_hull_meV_per_atom": 0, "magnetic_order": "none"}, "notes_on_the_results": {"notes": ["The k-mesh may be coarse for the vibrations. It wasn't refined further, since a small error in their forces would change the static permittivity by under 4%.", "The least direct gap is only 0.73 eV in r²SCAN, whose gaps are usually too narrow, and spin–orbit coupling is left out, so the electronic permittivity and the figures that follow from it may be far off.", "Of the 10.5 that the ions add to the mean permittivity, 2.16 comes from the vibration at 65 cm⁻¹ (kinetic energy 55% Bi, 28% Pt and 10% Cu), 1.95 from that at 69 cm⁻¹ (37% Bi, 36% Pt and 20% Cu) and 1.52 from that at 67 cm⁻¹ (50% Bi and 41% Pt). The lowest vibration that adds 0.1 or more is at 46 cm⁻¹ (50% Bi, 36% Pt and 11% S), and adds 0.48. The polar vibrations' mean frequency, weighted by what each adds and taken over inverse squares, is 71 cm⁻¹.", "The lowest optical vibration's kinetic energy is 47% Bi, 29% Pt and 14% S, and the highest one's 99% S.", "Spin–orbit coupling may invert the bands, and these values, which leave it out, could then be far off."]}, "run_times": {"this_property": ["r²SCAN DFPT Γ-point phonons, permittivity and Born charges with their ground state (24 atoms, 96 k-points, 288-point k-mesh for the density and further k-points of its own for the field's response): 14 min on 16 vCPUs (AMD EPYC)."]}}